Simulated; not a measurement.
{"title": "A matched pair for the selective deposition of Mo: Mo(CO)₆, with BuSH as the inhibitor, on Mo(110) and on Si₃N₄", "precursor": "Mo(CO)₆ [hexacarbonylmolybdenum]", "inhibitor": "BuSH [butanethiol]", "co-reactant": "H₂ [hydrogen]", "series": ["Selective deposition: each precursor, after BuSH [butanethiol], on two surfaces. The first is bare Mo(110), and the second is amorphous Si₃N₄ with 4.3 NH₂ and 4.3 NH per nm²", "Selective deposition: Mo(CO)₆ [hexacarbonylmolybdenum], after each inhibitor, on two surfaces. The first is bare Mo(110), and the second is amorphous Si₃N₄ with 4.3 NH₂ and 4.3 NH per nm²"], "method": "Plane-wave PAW DFT, on periodic slabs. Learned potentials quenched any glass and proposed the poses and paths, and r²SCAN+rVV10 refined the lowest, so it gives the structures, bond lengths and charges. The other functionals' energies are single points on those structures, with hybrids only where the slab has a gap. A lower pose or path may exist, and only a few sorts of first reaction were searched. On a layer those were up to three sorts at what is left of the surface, and one attack on the inhibitor.", "known_errors": "Such calculations failed our test of whether they predict a measured selectivity. A kinetic rule, which we fixed beforehand, turned their energies into a call of growth on one surface, on the other, or with no selectivity. It was right for 22 of 50 published cases (44%), where always saying “no selectivity” is right for 25. Of the 25 selective cases it got 6 and had 3 backwards, and it called 9 of the other 25 selective. Where all the functionals agreed it was right for 19 of 38. On 24 further cases it got 11, as does that same guess. This tests the slabs, the energies and that rule together, and says nothing of any one energy's accuracy. The simpler comparisons of rates that are given here weren't tested themselves, and neither they nor the methods' agreement should be read as a forecast of whether or where a film grows. Each surface is one small, ideal patch, which is taken to stay as it is. A rate is that of the most reactive site that was found, however scarce, so a face with few such sites can seem as reactive as one with many. Steps, grain boundaries, dirt, later reactions, the precursor's decomposition in the gas and the growth of nuclei are left out, so a ratio of first steps' rates isn't a film's selectivity. This method's transition states missed our check against measurements: r²SCAN+rVV10 put 18 of 19, mostly of small molecules on silicon and metals, lower against the gas than experiments do, and was off by 0.38 eV on average (76% of their mean size, or 3.7 decades in a rate at 250 °C), and rev-vdW-DF2 by 0.30 eV (59%). A second check judged r²SCAN+rVV10's mean errors by pass marks that we fixed beforehand. Its measurements are mostly of small molecules, and its desorptions mostly of weakly bound ones, near 200 K. The 55 free-energy barriers to desorption from metals were 22% off, mostly too high, which passes, but is no better than guessing one value for all (rev-vdW-DF2 was 30% off, mostly too low, and misses). Without Au and Ag r²SCAN+rVV10's error is 32%, which would miss. The 31 on bare oxides and graphite were 18% off, which passes (rev-vdW-DF2 was 29% off, and misses). The 20 prefactors of desorption were 1.5 decades off, mostly too high, which only just passes, but is no better than guessing one value for all. The 16 free-energy barriers to a first reaction on metals were 26% off, mostly too low, which misses (rev-vdW-DF2 was 26% off, mostly too low, and misses). The 14 free-energy barriers to a layer's decomposition on metals were 51% off, mostly too high, which misses, and is no better than guessing one value for all (rev-vdW-DF2 was 50% off, and misses). The worst was four times too high, in a perfect layer that left its fragments no free site, and 3 more layers gave no value. The 10 chances that a precursor reacts at a collision were 4.2 decades off, too high in 8, which misses, and is no better than guessing one value for all (rev-vdW-DF2 was 4.0 decades off, too high in 8, and misses). About half of those references are our estimates from the dose that saturates a face, whereas the calculation is for its best site. The 12 chances that H₂ or CH₄ reacts at a collision with a metal were 1.6 decades off, too high in 12, which passes (rev-vdW-DF2 was 1.0 decades off, too high in 10, and passes). The 43 full layers' densities were 27% off, which misses. On metals the outcome was right for 42 of 43 molecules that react on heating, and 18 of 27 that leave whole, which misses. Another 5 of its slowest cases hadn't ended. No rate was checked for a precursor of Mo, Ru or Hf, on a native oxide, or for any precursor on a layer. The Si₃N₄ slab isn't in its lowest form. The values here count from the slab as it was prepared, unless they say otherwise.", "definitions": "Energies are electronic ones, in eV, with no zero-point term. A binding energy, a top and a reaction energy count from the surface and the molecule apart, and are negative where they lie lower. A reaction's top is its highest saddle, or what stands in for one, and its products may lie higher still. Its barrier is that top above the whole molecule's bound state, as it's given. No barrier was searched between that state and the gas or a path's start, so the desorption barrier is taken as the binding's size. A reaction's values are those of the site where its path was followed, and its product may lie lower at another. A table of the fastest reaction's rates takes each method's own fastest at each temperature. But on a layer each reaction's way in from the gas was followed too, and gives the top where it's the harder step. A layer's loss counts from the intact layer, with any co-reactant apart. It's that of one of the better-held molecules, so a weaker one may go sooner, and the last ones later. A method that has no value for it is given r²SCAN+rVV10's in the fates. Those and the uptakes are a freshly dosed layer's, before any co-reactant. A star marks what is bound to the surface, and ·H a molecule or ligand that has taken up a hydrogen.", "rates": {"about": "Rates are by transition-state theory, from each named method's energies on r²SCAN+rVV10's structures, with a value for each temperature. The spread is the range of the methods' logarithms. rev-vdW-DF2 and optB88-vdW are close kin, so their agreement shows little. Gases are ideal, with their translation, rigid rotation, symmetry number and spin. Calculated vibrations are r²SCAN+rVV10's harmonic ones, of the whole molecule and of the surface's light atoms that it engages. A small imaginary one counts as real, and any under 50 cm⁻¹ is raised to that. Estimated vibrations come from a rule of ours, which turns a gas's rigid motions into soft vibrations and is fitted to calculated ones, so their prefactors are only typical ones. On 919 calculated states, most of them outside that fit, it misses the free energy's thermal part by 12% on average (about 13-fold in a rate at 280 °C), and by far more with bulky ligands, so it's shifted to match a like calculated state where there is one. For a bulky precursor that is bonded or reacting on an insulator's layer, that shift instead comes from fits of ours to how tightly its structure is held, made on about 4,000 calculated states. With each face left out in turn, they miss those states' thermal part by 5% on average (about threefold in a rate at 250 °C). They're less sure in the most crowded states, and at a top that is no saddle. On a conductor's layer the same fits are used, and are less sure, since they were made on insulators. They're corrected there by half of their mean miss on the clean face, for that precursor or else for others. Every site is taken to cover 0.2 nm², to match the calculated one, to ignore its neighbours and to trap each molecule that strikes it while it's empty. Desorption follows from that by detailed balance. “At once” marks a constant over kT/h, about 10¹³ s⁻¹, where this theory fails and no spread is given. A reaction's rate is how fast an unreacted site is converted for good, if that were its only reaction. A product can fall back until its by-product leaves, or until a further step uses it up, which is assumed to take a second. Only the time that a site spends unreacted is counted, so a rate can exceed that step's. A layer's group that leaves as a molecule counts as lost only once it's in the gas. An H atom that splits off an arriving molecule on a metal is assumed not to return. The rate includes the wait for a molecule, so it can't exceed the collisions, and methods that all reach that limit may still differ on the barrier. Tunnelling, other conformers and a weakly bound molecule's free gliding are left out, so the spread isn't the whole error. These are single steps on an ideal face, and not rates of growth.", "celsius": [150, 250, 350], "pressures_Pa": {"precursor": 10, "inhibitor": 100, "co-reactant": 100}}, "surfaces": {"Mo(110)": {"is": "bare Mo(110)", "work_function_eV": {"r²SCAN+rVV10": 4.74}}, "Si₃N₄": {"is": "amorphous Si₃N₄ with 4.3 NH₂ and 4.3 NH per nm²", "note": "This is one patch of 1.2 nm² of one glass, whose sites differ from each other and from other patches'. Its top has tetrahedra that share an edge, which may be unusually reactive.", "slab's_band_edges_from_the_vacuum_eV": {"r²SCAN+rVV10": {"highest_filled": -4.53, "lowest_empty": -0.76}, "HSE06-D3(BJ)": {"highest_filled": -5.15, "lowest_empty": -0.75}}}}, "precursor_on_the_clean_surfaces": {"Mo(110)": {"cell": "1.12 nm², 64 atoms before the gas, 3×3 k-points and 540 eV", "doubts": ["Some of these results are doubtful; see the notes after them."], "whole_molecule": {"held_by": "9 bonds between its C and the face's Mo, 4 bonds between its Mo and the face's Mo and 5 bonds between its O and the face's Mo", "shortest_distances_Å": {"its C to the face's Mo": 2.02, "its Mo to the face's Mo": 2.69, "its O to the face's Mo": 2.12}, "its_most_stretched_bond": "Mo–C, by 22%", "bader_charge_of_the_bound_molecule_e": -3.18, "binding_energy_eV": {"r²SCAN+rVV10": -5.35, "rev-vdW-DF2": -4.77, "optB88-vdW": -4.51, "spread": "0.84 eV (16%)"}, "vibrations": "calculated", "desorption": {"log10_prefactor_per_second_at_250_C": 20.0, "log10_rate_constant_per_second": {"r²SCAN+rVV10": [-44.3, -32.0, -23.7], "rev-vdW-DF2": [-37.4, -26.4, -19.0], "optB88-vdW": [-34.3, -23.9, -16.9], "spread": [10.0, 8.1, 6.8]}}}, "fastest_reaction_by_r²SCAN+rVV10_at_250_C": {"equation": "Mo(CO)₆ → Mo(CO)₅* + CO*", "doubts": ["Some of these results are doubtful; see the notes after them."], "sort": "scission of its Mo–CO bond", "lengths_at_its_top_Å": {"Mo–C, parting": 2.7}, "bader_charge_of_the_gas's_atoms_at_its_end_e": -3.06, "reaction_energy_eV": {"r²SCAN+rVV10": -5.92, "rev-vdW-DF2": -5.3, "optB88-vdW": -5.03, "spread": "0.89 eV (15%)"}, "vibrations": "calculated", "log10_prefactor_per_second_at_250_C": 12.5, "notes_on_the_results": {"doubts": ["One of its bonds parts where no saddle was located, so its saddle is that of another stage.", "Its reaction energy is that of a lower form of the product, to which no way was calculated."]}}, "notes_on_the_results": {"doubts": ["The bound molecule has a bond far longer than in the gas (Mo–C, by 22%), so it's only loosely called whole."]}}, "Si₃N₄": {"whole_molecule": {"held_by": "1 hydrogen bond between its O and the face's H", "shortest_distances_Å": {"its O to the face's H": 2.25}, "bader_charge_of_the_bound_molecule_e": -0.04, "binding_energy_eV": {"r²SCAN+rVV10": -0.55, "rev-vdW-DF2": -0.41, "optB88-vdW": -0.62, "HSE06-D3(BJ)": -0.67, "ωB97M-V": -0.6, "spread": "0.26 eV (47%)"}, "vibrations": "calculated", "desorption": {"log10_prefactor_per_second_at_250_C": 16.8, "log10_rate_constant_per_second": {"r²SCAN+rVV10": [11.6, 12.6, "at once"], "rev-vdW-DF2": ["at once", "at once", "at once"], "optB88-vdW": [10.7, 11.9, 12.7], "HSE06-D3(BJ)": [10.1, 11.4, 12.3], "ωB97M-V": [10.9, 12.1, 12.8]}}}, "fastest_reaction_by_r²SCAN+rVV10_at_250_C": {"equation": "Mo(CO)₆ → Mo(CO)₅* + CO", "sort": "loss of its CO to the gas", "lengths_at_its_top_Å": {"Mo–C, parting": 2.66, "Mo–N, forming": 2.89}, "reaction_energy_with_the_by_product_in_the_gas_eV": {"r²SCAN+rVV10": -0.04, "rev-vdW-DF2": 0.04, "optB88-vdW": -0.15, "HSE06-D3(BJ)": -0.2, "ωB97M-V": -0.19, "spread": "0.24 eV"}, "desorption_barrier_of_the_by_product_eV": {"r²SCAN+rVV10": 0.32, "rev-vdW-DF2": 0.29, "optB88-vdW": 0.37, "HSE06-D3(BJ)": 0.35, "ωB97M-V": 0.32, "spread": "0.08 eV (25%)"}, "vibrations": "calculated", "log10_prefactor_per_second_at_250_C": 12.6}, "other_reactions": [{"equation": "Mo(CO)₆ → MoC₆O₆(NH₂)*, with what it took from the face in brackets", "doubts": ["Some of these results are doubtful; see the notes after them."], "r²SCAN+rVV10": {"reaction_energy_eV": -0.6}, "notes_on_the_results": {"doubts": ["Its reaction energy is that of a lower form of the product, to which no way was calculated."]}}]}}, "inhibitor_on_the_clean_surfaces": {"Mo(110)": {"cell": "1.12 nm², 64 atoms before the gas, 3×3 k-points and 510 eV", "whole_molecule": {"held_by": "2 bonds between its S and the face's Mo", "shortest_distances_Å": {"its S to the face's Mo": 2.42}, "bader_charge_of_the_bound_molecule_e": -0.24, "binding_energy_eV": {"r²SCAN+rVV10": -2.05, "rev-vdW-DF2": -1.85, "optB88-vdW": -1.84, "spread": "0.21 eV (10%)"}, "vibrations": "calculated", "desorption": {"log10_prefactor_per_second_at_250_C": 18.1, "log10_rate_constant_per_second": {"r²SCAN+rVV10": [-5.5, -0.9, 2.1], "rev-vdW-DF2": [-3.1, 1.0, 3.7], "optB88-vdW": [-2.9, 1.1, 3.8], "spread": [2.6, 2.0, 1.7]}}}, "fastest_reaction_by_r²SCAN+rVV10_at_250_C": {"equation": "BuSH → SBu* + H*, by S–H scission", "sort": "scission of its S–H bond", "lengths_at_its_top_Å": {"S–H, parting": 1.41}, "bader_charge_of_the_gas's_atoms_at_its_end_e": -1.1, "vibrations": "calculated", "log10_prefactor_per_second_at_250_C": 12.3}, "other_reactions": [{"equation": "BuSH → C₄H₉S* + H*"}, {"equation": "BuSH → C₄H₉S* + H*, by C–H scission"}]}, "Si₃N₄": {"whole_molecule": {"held_by": "1 hydrogen bond between its H and the face's N and 1 hydrogen bond between its S and the face's H", "shortest_distances_Å": {"its H to the face's N": 2.03, "its S to the face's H": 2.5}, "bader_charge_of_the_bound_molecule_e": -0.04, "binding_energy_eV": {"r²SCAN+rVV10": -0.77, "rev-vdW-DF2": -0.71, "optB88-vdW": -0.87, "HSE06-D3(BJ)": -0.88, "ωB97M-V": -0.77, "spread": "0.17 eV (22%)"}, "vibrations": "calculated", "desorption": {"log10_prefactor_per_second_at_250_C": 17.4, "log10_rate_constant_per_second": {"r²SCAN+rVV10": [9.4, 10.9, 11.9], "rev-vdW-DF2": [10.1, 11.5, 12.4], "optB88-vdW": [8.2, 9.9, 11.1], "HSE06-D3(BJ)": [8.0, 9.8, 11.0], "ωB97M-V": [9.4, 10.9, 11.9], "spread": [2.1, 1.7, 1.4]}}}, "fastest_reaction_by_r²SCAN+rVV10_at_250_C": {"equation": "NH₂* + BuSH → SBu* + NH₃", "sort": "condensation of its S–H with the face's N–H group", "lengths_at_its_top_Å": {"S–H, parting": 2.42, "H–N, forming": 1.02, "Si–S, forming": 2.84}, "reaction_energy_with_the_by_product_in_the_gas_eV": {"r²SCAN+rVV10": -0.19, "rev-vdW-DF2": -0.22, "optB88-vdW": -0.29, "HSE06-D3(BJ)": -0.34, "ωB97M-V": -0.2, "spread": "0.15 eV (79%)"}, "the_same_with_the_product_settled_to_a_lower_form_which_the_rates_do_not_use_eV": {"r²SCAN+rVV10": -0.32, "rev-vdW-DF2": -0.33, "optB88-vdW": -0.42, "HSE06-D3(BJ)": -0.46, "ωB97M-V": -0.36, "spread": "0.14 eV (44%)"}, "desorption_barrier_of_the_by_product_eV": {"r²SCAN+rVV10": 0.54, "rev-vdW-DF2": 0.51, "optB88-vdW": 0.57, "HSE06-D3(BJ)": 0.56, "ωB97M-V": 0.55, "spread": "0.06 eV (11%)"}, "vibrations": "calculated", "log10_prefactor_per_second_at_250_C": 11.6}, "other_reactions": [{"equation": "BuSH → SBu* + H*, by S–H scission, opening one of the face's Si–N bonds", "notes_on_the_results": {"doubts": ["At 250 °C its product mostly falls back."]}}]}}, "inhibitor_layers": {"Mo(110)": {"form": "a layer of C₄H₉S from BuSH, held by S–Mo bonds (BuSH → C₄H₉S* + ½ H₂)", "molecules_in_the_cell": 9, "molecules_per_nm2": 5.9, "height_Å": 7.8, "bonds_to_the_face": {"S–Mo": {"for_each_molecule": 3.0, "mean_Å": 2.52}}, "share_of_the_face_hidden_from_above": 1.0, "widest_opening_from_above_Å": 0.0, "widest_opening_with_one_missing_Å": 0.5, "energy_of_adding_the_first_eV": {"r²SCAN+rVV10": -3.02, "rev-vdW-DF2": -2.81, "optB88-vdW": -2.8, "spread": "0.22 eV (7%)"}, "loss_by_heat": {"equation": "C₄H₉S* → C₄H₉* + S*", "doubts": ["Some of these results are doubtful; see the notes after them."], "reaction_energy_eV": {"r²SCAN+rVV10": -0.21, "rev-vdW-DF2": -0.24, "optB88-vdW": -0.14, "spread": "0.10 eV (48%)"}, "vibrations": "calculated and estimated", "notes_on_the_results": {"doubts": ["By r²SCAN+rVV10 at 250 °C its product mostly falls back, so its rate of crossing is an upper limit on its decomposing by this path.", "In C₄H₉S* → C₄H₉* + S* nothing was followed to the gas. Its products were reached by no joined path, and may still lie far above their lowest places. So the molecule may decompose nearly as fast as it crosses that top.", "Its reaction energy is that of a lower form of the product, to which no way was calculated.", "The layer is crowded, in that its weakest molecule gains 0.7 eV less than a lone one in r²SCAN+rVV10. Any one molecule's loss can relieve that, so a fast loss may only thin the layer."]}}, "loss_by_H₂": {"equation": "C₄H₉S* + H₂ → BuSH + H*", "doubts": ["Some of these results are doubtful; see the notes after them."], "reaction_energy_with_the_by_product_in_the_gas_eV": {"r²SCAN+rVV10": 1.88, "rev-vdW-DF2": 1.78, "optB88-vdW": 2.0, "spread": "0.22 eV (12%)"}, "vibrations": "calculated", "log10_rate_per_molecule_per_second": {"r²SCAN+rVV10": [-17.1, -10.2, -5.9], "rev-vdW-DF2": [-13.7, -7.8, -4.8], "optB88-vdW": [-15.5, -9.7, -6.6], "spread": [3.4, 2.4, 1.8]}, "notes_on_the_results": {"doubts": ["Its path passes through a minimum at -1.18 eV in r²SCAN+rVV10, and its rate includes the wait there, with another state's vibrations standing in for that minimum's.", "Its saddle is that of one stage of the reaction, and wasn't joined to the reactants and the product, so a higher one may lie on the way.", "The saddle relaxes back to a split H₂, whose energy is known only in r²SCAN+rVV10. The other methods' rates shift that by their median difference in 35 like losses on this face.", "This is of H₂'s binding. No bound state of the whole molecule was found.", "The layer is crowded, in that its weakest molecule gains 0.7 eV less than a lone one in r²SCAN+rVV10. Any one molecule's loss can relieve that, so a fast loss may only thin the layer."]}}}, "Si₃N₄": {"height_Å": 4.0, "bonds_to_the_face": {"S–Si": {"for_each_molecule": 1.0, "mean_Å": 2.16}}, "share_of_the_face_hidden_from_above": 0.75, "widest_opening_with_one_missing_Å": 5.9, "face's_protons_left_in_the_cell": {"N–H": 9}, "energy_of_adding_the_first_eV": {"r²SCAN+rVV10": -0.42, "rev-vdW-DF2": -0.42, "optB88-vdW": -0.54, "HSE06-D3(BJ)": -0.61, "ωB97M-V": -0.45, "spread": "0.19 eV (45%)"}, "notes_on_the_results": {"doubts": ["By r²SCAN+rVV10 this form wouldn't be taken up in 100 s at 100 Pa and then stay for a second, between 100 and 300 °C, so the layer may not form."]}}}, "precursor_on_a_full_layer": {"Mo(110)": {"note": "These take the layer as given, though r²SCAN+rVV10 doesn't show it to stay at 150 or 250 or 350 °C.", "cell": "1.54 nm², with 214 atoms in the slab and its layer, 2×2 k-points and a cutoff of 540 eV", "whole_molecule": {"held_by": "no bond or hydrogen bond, going by distances", "shortest_distances_Å": {"its O to an inhibitor's H": 2.63}, "height_of_its_Mo_above_the_undisturbed_layer's_highest_heavy_atom_Å": 3.9, "bader_charge_of_the_bound_molecule_e": -0.09, "binding_energy_eV": {"r²SCAN+rVV10": -0.4, "rev-vdW-DF2": -0.31, "optB88-vdW": -0.49, "spread": "0.18 eV (45%)"}, "vibrations": "estimated", "desorption": {"log10_rate_constant_per_second": {"r²SCAN+rVV10": ["at once", "at once", "at once"], "rev-vdW-DF2": ["at once", "at once", "at once"], "optB88-vdW": [11.9, 12.8, "at once"]}}}, "fastest_reaction_by_r²SCAN+rVV10_at_250_C": {"doubts": ["Its top is a structure with the precursor's bonds to the surface held as at the start of the learned potential's path, which was the highest point on its way in.", "Its way in between the inhibitors wasn't followed all the way from the gas, and may have a higher point.", "Some of these results are doubtful; see the notes after them."], "sort": "scission of its Mo–CO bond", "vibrations": "estimated", "log10_prefactor_per_second_at_250_C": 7.0, "notes_on_the_results": {"doubts": ["A constrained structure stands in for its transition state, so its rate is rough.", "The search moved inhibitors by up to 2.6 Å across the face, and the energies include that. No barrier to those moves was calculated, so the layer may block more than this shows.", "Other bonds changed too, or an inhibitor was pushed up, and the energies include that."]}}}, "Si₃N₄": "It wasn't calculated, since this layer isn't shown to stay at any of these temperatures, by any of the methods."}, "precursor_on_a_layer_with_one_molecule_missing": {"Mo(110)": {"note": "These take the layer as given, though r²SCAN+rVV10 doesn't show it to stay at 150 or 250 or 350 °C.", "cell": "1.54 nm², with 200 atoms in the slab and its layer, 2×2 k-points and a cutoff of 540 eV", "whole_molecule": {"held_by": "no bond or hydrogen bond, going by distances", "shortest_distances_Å": {"its O to an inhibitor's H": 2.54}, "height_of_its_Mo_above_the_undisturbed_layer's_highest_heavy_atom_Å": 2.2, "bader_charge_of_the_bound_molecule_e": -0.15, "binding_energy_eV": {"r²SCAN+rVV10": -0.51, "rev-vdW-DF2": -0.27, "optB88-vdW": -0.49, "spread": "0.24 eV (47%)"}, "vibrations": "estimated", "desorption": {"log10_prefactor_per_second_at_250_C": 16.4, "log10_rate_constant_per_second": {"r²SCAN+rVV10": [11.7, 12.6, "at once"], "rev-vdW-DF2": ["at once", "at once", "at once"], "optB88-vdW": [11.9, 12.8, "at once"]}}}}, "Si₃N₄": "It wasn't calculated, since this layer isn't shown to stay at any of these temperatures, by any of the methods."}, "comparison": {"about": "These are calculated steps on ideal slabs, and no forecast of whether or where a film grows, even where the methods agree. A rule that we built on such steps called 22 of 50 published cases of selective deposition rightly (44%), where always saying “no selectivity” gets 25. What follows comes from the same states as the rates above. The precursor's uptake is how often an empty site gains it for at least a second. Where the bound molecule stays that long, every collision is assumed to count, less any that a calculated saddle before that state turns back. Otherwise it's the collisions times the chance of its likeliest reaction that leaves its central atom there. It has a range where a product can fall back or carry that atom off, or where the whole molecule, if it ignored its neighbours, would fill most sites but leaves within a second, as the further step that uses that state up takes a second or no time. Where r²SCAN+rVV10 has a by-product leave within that second, its calculated exit is the further step, and gives no range. By our own criterion the inhibitor stays where a lone molecule takes the layer's form within 100 s at 100 Pa, and then can't return to the gas within a second. A form that loses an H to a metal, or an acidic one to a bare metallic nitride's N or a metal's adsorbed O (whose hop to the metal is assumed), stays instead unless it's over 0.2 eV uphill in free energy, with that H adsorbed or gone as H₂ at 0.1 Pa, and always where we lack the H's energy. The layer is then taken to be complete, unless heat removes one of its molecules, or takes one over the top of a scission on a metal (other than a β hydrogen's), within a second, which may only thin it, and the precursor then has no rate. Nor has it where a form that wouldn't last crosses such a top, or loses one of two fragments other than H, sooner than it returns to the gas. Otherwise, where no form stays the surface is taken to be clean, though a few molecules may still break there, and where only another form does, whose layer wasn't calculated, the precursor has no rate. A layer is full by our own cut-off on what a further molecule gains, and a missing molecule's site is as it was before the inhibitor came. Further bonds, cross-links and reactions of a molecule's leftover ligands are left out, and only a few sorts of loss were searched. A form that has given off a by-product is assumed not to return, though on a hydroxylated oxide it might, by taking a neighbouring OH's proton.", "the_inhibitor's_fate": {"Mo(110)": {"r²SCAN+rVV10": ["thins or decomposes", "thins or decomposes", "thins or decomposes"], "rev-vdW-DF2": ["thins or decomposes", "thins or decomposes", "thins or decomposes"], "optB88-vdW": ["thins or decomposes", "thins or decomposes", "thins or decomposes"]}, "Si₃N₄": {"r²SCAN+rVV10": ["reacts too slowly to stay", "reacts too slowly to stay", "reacts too slowly to stay"], "rev-vdW-DF2": ["reacts too slowly to stay", "reacts too slowly to stay", "reacts too slowly to stay"], "optB88-vdW": ["reacts too slowly to stay", "reacts too slowly to stay", "reacts too slowly to stay"], "HSE06-D3(BJ)": ["reacts too slowly to stay", "reacts too slowly to stay", "reacts too slowly to stay"], "ωB97M-V": ["reacts too slowly to stay", "reacts too slowly to stay", "reacts too slowly to stay"]}}, "log10_of_the_precursor's_uptake_on_Mo(110)_over_that_on_Si₃N₄": {"without the inhibitor": {"r²SCAN+rVV10": [11.8, 10.3, 9.3], "rev-vdW-DF2": [13.2, 11.5, 10.3], "optB88-vdW": [10.4, 9.2, 8.4], "spread": [2.8, 2.3, 1.9]}}, "at_250_C": {"without the inhibitor": "By r²SCAN+rVV10, on Mo(110) the precursor binds by 5.4 eV and stays, and is assumed to be taken up at every collision, which is an upper limit, as any barrier on its way in is left out. On Mo(110) its bound state already has a bond far longer than in the gas, and so is partly reacted. On Si₃N₄ the precursor is taken up by reacting (Mo(CO)₆ → Mo(CO)₅* + CO), at about 10^-6 s⁻¹. Its calculated uptake is at least tenfold faster on Mo(110) by all 3 methods."}}, "run_times": {"about": "Measured hours of all the calculations that this pair draws on, most of which other records share. A card is a GPU.", "programs": ["dft", "dft", "PET-MAD-S 1.6.0", "dft-python", "simple-dftd3 1.7"], "r²SCAN+rVV10": {"core_hours": 1511.12}, "rev-vdW-DF2": {"core_hours": 265.68}, "optB88-vdW": {"core_hours": 237.41}, "HSE06-D3(BJ)": {"core_hours": 0.23, "card_hours": 0.11}, "ωB97M-V": {"core_hours": 0.63, "card_hours": 0.2}, "searches, and other runs": {"core_hours": 773.7, "card_hours": 0.23}}}